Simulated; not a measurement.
{"formula": "MgCdO2", "space_group": "R-3m", "property": "point defect", "of": {"defect": "Li on Cd's site"}, "method": {"name": "HSE06 supercell at one k-point, with the atoms held where r²SCAN left them after a search in PBEsol, and corrected for its size", "program": "VASP 6.6.1, with our DFT code for the band gap and the permittivities, and pydefect 0.10.1 for the correction", "known_error": "Only two deep acceptors' levels were checked, which were 0.06 and 0.13 eV deeper than measured; it binds localised holes less deeply than our study in r²SCAN, by up to 2 eV in the widest gaps."}, "notes": ["Charges from +3 to −1 were calculated, in a supercell of 72 atoms whose images lie 9.5 Å apart. There, at one mean-value k-point, away from Γ, VASP relaxed 14 defect structures with PBEsol, and then, with r²SCAN, the best at each charge that the defect held. A relaxation stops, often at its first step in the second functional, once it is predicted to gain under 4 meV more in the first or 8 meV in the second, and that gain is counted. One that runs out of steps may have up to 50 meV left. The size correction (after Kumagai and Oba) uses a static permittivity of 13.5 to 14.9 by axis.", "This Li has no valence electron left to give once the defect's charge is −1, so at +1 the further holes are on the host's atoms. Only the nearest neighbours are listed, so longer bonds may be left out.", "The remaining notes are on the crystal's structure and ground state.", "The gap of an oxide of Zn, Cd, In or tetravalent Sn in r²SCAN is often half the real one."], "caution": "Some of these results are doubtful; see the notes after them.", "values": {"host_band_gap_eV": 2.93, "stable_charges": [1, -1], "transition_levels": [{"charges": "+1/-1", "above_valence_band_eV": 0.48, "below_conduction_band_eV": 2.45}]}, "structure": {"cell": {"a": 3.139, "c": 15.717}, "sites": [["Mg", "3a", 0, 0, 0], ["Cd", "3b", 0, 0, 0.5], ["O", "6c", 0, 0, 0.2604]], "relaxed_in": "r²SCAN", "starting_structure": "a calculated one from the Open Quantum Materials Database"}, "ground_state": {"method": "r²SCAN", "program": "our DFT code", "energy_above_hull_meV_per_atom": 59, "magnetic_order": "none"}, "notes_on_the_results": {"notes": ["VASP then ran HSE06 on three of the defect's structures and on the perfect cell, with the atoms held. Those are the states that were stable in r²SCAN or might become so, and the hybrid hasn't tested any other charge. The valence-band top is the perfect cell's highest level, moved by r²SCAN's step from its k-point to the true top, and the gap of 2.9 eV is HSE06's by our DFT code.", "As the Fermi level rises through the gap, the defect's charge goes from +1 to −1. (+1/−1) lies 0.48 eV above the valence-band top and 2.45 eV below the conduction-band bottom. It takes more than one electron at once (negative U), and there the charge 0 lies 0.17 eV higher.", "Counting from the valence-band top, the study from r²SCAN's energies, in the same gap, has (+1/0) unsettled at 0.27 eV; (0/−1) at 0.61 eV. That study's energy at a charge of 0 isn't plain r²SCAN's, whose self-interaction tends to spread a carrier. The trapped hole's energy is taken from its orbital, as calculated in the same structure without that carrier.", "At a charge of −1, it has 6 O at 2.28 to 2.38 Å, where Cd had 6 O at 2.34 Å. At a charge of +1, it has 5 O at 2.03 to 2.09 Å, where Cd had 6 O at 2.34 Å (of which 1 O is now 2.80 Å away), and lies 0.4 Å off the site, and 2 O atoms have moved 0.8 Å towards the defect's site, and two O have formed a bond of 1.57 Å.", "At a charge of +1, HSE06 leaves a force of 1.0 eV/Å, net of any in the perfect cell, on an atom, so that state might gain up to some tenths of an eV by relaxing. With self-interaction taken out, the study in r²SCAN traps a hole 0.61 eV from the valence-band top, at a charge of 0. Methods can differ by half an eV or more on such a carrier, even on one structure.", "HSE06 often makes so wide a gap too narrow, by a few tenths of an eV or, in the widest, by over 2 eV, so levels may lie further from one edge or both than is given, and one just inside the true gap may be missed."]}, "run_times": {"this_property": ["Our DFT code, r²SCAN single point (4 atoms, 256 k-points): 2 s on 4 vCPUs (Intel Xeon 6975P-C).", "Our DFT code, HSE06 single point with band energies (4 atoms, 256 k-points, bands at 2 k-points): 16 s on 16 vCPUs (AMD EPYC).", "Our DFT code, r²SCAN single point with band energies (4 atoms, 500 k-points, bands at 4 k-points): 9 s on 4 vCPUs (Intel Xeon Platinum 8124M).", "Our DFT code, r²SCAN DFPT Γ-point phonons, permittivity and Born charges with their ground state (4 atoms, 432 k-points, further k-points of its own for the field's response): 20 s on 4 vCPUs (Intel Xeon 6975P-C).", "pydefect, finite-size charge corrections, 21 runs: 2 to 4 s each on 4 vCPUs, summing to 54 s.", "Its runs, timed or not, include those on the perfect crystal, and the semilocal search for the defect's structures."]}}